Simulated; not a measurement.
{"formula": "YCuTe2", "space_group": "P3m1", "property": "spin–orbit splittings at the band edges", "method": {"name": "r²SCAN with spin–orbit coupling", "program": "dft", "known_error": "In our tests on 11 semiconductors with no atom heavier than tellurium, r²SCAN's split-off energies were typically 5% under the measured ones (in Carrier and Wei, arXiv:cond-mat/0403409), while its gaps are usually too narrow, and its spin splittings have had only one test against measurement (Sakano et al., arXiv:1205.3005)."}, "notes": ["The bands, and so the gap, were made self-consistent with spin–orbit coupling, with no atom moved.", "The remaining notes are on the crystal's structure and ground state.", "r²SCAN+rVV10 puts Cu's and Ag's filled d levels too high, so such a compound's gap is typically 0.6 to 1.1 eV too narrow, and can close.", "With spin–orbit coupling a gap in r²SCAN+rVV10 is usually too narrow, so it needn't be nearer the real one than the gap without."], "caution": "The crystal's structure or ground state is in some doubt; see the notes after the results.", "values": {"r²SCAN_gap_without_the_coupling_eV": 0.78, "r²SCAN_gap_with_the_coupling_eV": 0.56, "valence_top_at": "Γ", "conduction_bottom_at": "L", "valence_split_off_energy_eV": 0.65, "valence_spin_splitting_meV": 0, "valence_spin_splitting_coefficient_α_eV_Å": "under 0.05", "conduction_spin_splitting_meV": 0, "conduction_spin_splitting_coefficient_α_eV_Å": "under 0.05"}, "measured": ["Measured on YCuTe2 (low-temperature trigonal, P-3m1): band gap 0.6 eV (ceramic)."], "structure": {"cell": {"a": 4.323, "c": 6.856}, "sites": [["Y", "1a", 0, 0, 0], ["Cu", "1b", "1/3", "2/3", 0.3732], ["Te", "1b", "1/3", "2/3", 0.7523], ["Te", "1c", "2/3", "1/3", 0.2771]], "relaxed_in": "r²SCAN+rVV10", "starting_structure": "a calculated one from the Open Quantum Materials Database"}, "ground_state": {"method": "r²SCAN+rVV10", "program": "dft", "energy_above_hull_meV_per_atom": 29, "magnetic_order": "none"}, "notes_on_the_results": {"notes": ["Without the coupling, the valence edge at Γ has three levels within 19 meV. With it, the second pair of levels there lies 33 meV lower than the first, and the third 662 meV lower. That fits one threefold level which the crystal field has split, with a split-off energy of 646 meV, though the levels' orbitals weren't examined.", "Without the coupling, the conduction edge isn't a threefold level that lies clear of the other bands, so it gets no split-off energy.", "Spins at the valence edge: the band's two branches lie within 1 meV of each other. Near Γ they have no splitting that is linear in k, or one with a coefficient under 0.05 eV Å. The fit gives about 0.039, which is too small to be resolved here.", "Spins at the conduction edge: the band's two branches lie within 1 meV of each other. Near L they have no splitting that is linear in k, or one with a coefficient under 0.05 eV Å. The fit gives about 0.016, which is too small to be resolved here.", "The remaining notes are on the crystal's structure and ground state.", "Another structure of this formula, one from the Materials Project in space group P2/m, lies 7 meV per atom below the crystal."]}, "run_times": {"this_property": ["r²SCAN single point, 2 runs (4 atoms): 6 s (108 k-points) and 9 s (450 k-points) on 4 vCPUs (AMD EPYC).", "r²SCAN single point with band energies, 3 runs (4 atoms, 243 k-points): from 10 s (bands at 12 k-points) to 15 s (bands at 142 k-points) on 4 vCPUs (AMD EPYC), summing to 36 s.", "r²SCAN+SOC single point with band energies (4 atoms, 196 k-points, with a search for the band edges over many further k-points): 9 s on 16 vCPUs (AMD EPYC).", "Together these used 5.8 vCPU-minutes."]}}